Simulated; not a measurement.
{"formula": "K2CuIn3Se6", "space_group": "C2/c", "property": "Bader charges", "method": {"name": "r²SCAN+rVV10, with Bader's analysis of the density", "program": "our DFT code", "known_error": "In our tests on over 100 crystals, our DFT code's and VASP's mean charges of an element differed by 0.01 e in the median, and by about 0.3 e at most, in perchlorates, where our DFT code's match a calculation with all the electrons."}, "notes": ["Sites are numbered by element in the order of the structure's list, and are given only where an element's atoms differ by 0.05 e or more.", "A Bader charge is not an oxidation state: in a salt it's usually smaller, and in an alloy it also counts how the atoms share the space.", "Our own script averages the atoms' charges, and gives any maximum of the density on a bond between two like atoms of a non-metal or metalloid to those atoms.", "The remaining notes are on the crystal's structure and ground state.", "r²SCAN+rVV10 puts Cu's and Ag's filled d levels too high, so such a compound's gap is typically 0.6 to 1.1 eV too narrow, and can close."], "values": {"mean_charges_e": {"K": 0.83, "Cu": 0.41, "In": 1.12, "Se": -0.9}, "charges_of_unlike_sites_e": {"Se1": -1.0, "Se2": -0.86, "Se3": -0.85, "Se4": -0.86, "Se5": -0.85, "Se6": -1.0}, "mean_basin_volumes_Å3": {"K": 22.4, "Cu": 15.5, "In": 20.7, "Se": 37.2}}, "structure": {"cell": {"a": 11.464, "b": 11.473, "c": 21.231, "beta": 97.87}, "sites": [["K", "8f", 0.0696, 0.1747, 0.0838], ["K", "8f", 0.1538, 0.451, 0.4162], ["Cu", "8f", 0.25, 0.1869, 0.75], ["In", "4e", 0, 0.0613, 0.25], ["In", "4e", 0, 0.5647, 0.25], ["In", "8f", 0.0346, 0.1869, 0.8859], ["In", "8f", 0.2154, 0.437, 0.6138], ["Se", "8f", 0.061, 0.3217, 0.5381], ["Se", "8f", 0.1037, 0.4218, 0.1794], ["Se", "8f", 0.1247, 0.0595, 0.68], ["Se", "8f", 0.1395, 0.2042, 0.3206], ["Se", "8f", 0.1602, 0.3145, 0.82], ["Se", "8f", 0.1686, 0.0521, 0.962]], "relaxed_in": "r²SCAN+rVV10", "starting_structure": "a measured one from the Crystallography Open Database"}, "ground_state": {"method": "r²SCAN+rVV10", "program": "our DFT code", "energy_above_hull_meV_per_atom": 8, "magnetic_order": "none"}, "run_times": {"this_property": ["Our DFT code, r²SCAN+rVV10 single point with Bader charges (48 atoms, 32 k-points): 89 s on 16 vCPUs (Intel Xeon)."]}}